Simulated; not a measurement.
{"film": "amorphous In–Zn oxide (In:Zn = 1:5)", "defect": "one added H", "method": "Plane-wave PAW DFT in VASP 6.6.1, with the potentials In_d, Ga_d_GW, Zn, O and H, at 450 eV, in a periodic amorphous cell of about 72 metal atoms, made self-consistent at the one k-point (¼, ¼, ¼). Each run begins with a rough one in PBEsol, which in a charged cell gives a BRMIX warning, as it starts from neutral atoms. Every run is a single point at a structure that r²SCAN relaxed in our DFT code, in a cell that a learned potential had quenched. A defect's structure is a minimum from a search about one site. It needn't be the lowest there, nor its charge the stable one. The cell has one defect for about 100 O, and a uniform background cancels any charge. Its O are matched to the perfect film's by the least movement, which also names any vacant site, and a distance from the defect is from the nearest of that site and its H. r²SCAN and LAK are meta-GGAs, and HSE06 is a screened hybrid. A quadrupole coupling, as NMR sees it, is C_Q = eQV_zz/h, where V_zz is the largest principal value in size of the electric field gradient at the nucleus, with the atoms at rest and no spin. η is that tensor's asymmetry, from 0 to 1, and near 1 the sign of C_Q means little. Q is 2.85783 for ²H, −25.58 for ¹⁷O, 772 for ¹¹⁵In, 107 for ⁷¹Ga and 122 for ⁶⁷Zn, in mb (Pyykkö, Mol. Phys. 116, 1328, 2018), the last good to 8%. The cores are frozen, so their polarisation is left out. The atoms described are any H, any hydroxyl's O, the nearest metal to any H on metal and, where electrons are trapped, the nearby metal or pair of metals whose spheres gain most s electrons in r²SCAN. Beside an H, those must also match the metals that hold the electrons in our DFT code. If that leaves no O or no metal, the most changed one is added, which is that within 4 Å whose 1s level the defect moves most, up or down. In, Ga and Zn count as bonded to O within 2.65, 2.35 and 2.5 Å, and to H within 2.45, 2.2 and 2.25, and H to O within 1.3.", "film's_making": "The film is modelled by 6 cubic, periodic and stoichiometric cells of 150 atoms, with no surface and no hydrogen of their own. A learned potential cooled each from a melt, at 30 K/ps from 1,900 to 700 K, at no pressure. Most compositions were cooled more slowly, but those like this one then tend to crystallise. 2 more of this film's cells were dropped for beginning to crystallise. r²SCAN relaxed the cells to zero pressure, though a cube keeps a shear stress of about 1 GPa, and aged them: it put a vacancy (neutral, and +2) or a proton at each O, or a hydride beside each metal atom, relaxed, undid that and relaxed again, and kept any form that was over 0.04 eV lower with no O–O or metal–metal bond. A wider search can still find lower ones. A sputtered or ALD film isn't made so, and its structure may differ.", "known_errors": "Against PySCF's r²SCAN with all electrons in 11 small molecules, the gradients at In, Ga and Zn were on average 10 to 12% too small with the usual potentials, and 2 to 4% with semicore ones, which free the next s and p shells. With either they were about 4% too small at O, and 3% too large at H. In four cells of amorphous InGaZnO₄, semicore potentials raised In's by 10%, Ga's by 9% and Zn's by 4%. No value here is corrected for that. In five defects' cells with the usual potentials, a cutoff of 600 eV or four k-points moved an element's in r²SCAN by under 1% on average. No larger cell was tried, and no second code has repeated a film.", "lab_check": "Against seven measured couplings of Zn, Ga and O in crystalline oxides and hydroxides, r²SCAN's median miss was 20%, which misses our bar of 15%, LAK's 20% and HSE06's 18%. r²SCAN's were 20 to 26% too small at three Ga, 43% at the one Zn, and up to 17% too large at three O. With semicore potentials, which we tried afterwards, its median miss was 18%. We found none at In or H, or in a film.", "series": "Quadrupole couplings: added H atoms in amorphous In–Zn oxide (In:Zn = 1:5)", "cell": {"name": "cell 3, site 128", "atoms_with_no_defect": "In12 Zn60 O78", "side_Å": 12.24, "film's_density_g/cm³": 5.92}, "charge": "−1", "hydrogen_is": "a hydroxyl", "atoms_within_4_Å_of_the_defect_or_described_below,_by_their_numbers_in_this_cell,_xyz_in_Å": "H 150: 0.00 0.00 0.00; O 128: -0.33 0.45 0.85; O 80: 0.44 -1.03 -1.27; Zn 48: -0.03 -0.89 2.34; Zn 41: -0.32 -2.54 -0.39; Zn 31: 0.49 2.42 0.93; In 11: -2.41 1.08 0.59; Zn 25: -1.03 -0.55 -2.44; O 100: -2.40 0.48 -1.43; O 105: -0.35 2.77 -1.15; O 118: 0.19 -2.64 1.52; O 107: 2.12 2.26 -0.10; In 2: 3.01 0.51 0.75; Zn 71: 2.26 -1.66 -1.75; O 146: 2.96 -1.58 0.28; O 76: -2.35 -2.61 -0.04; Zn 56: -1.65 2.13 -2.40; O 112: 0.94 2.15 2.87; O 99: -1.82 -1.16 3.06; Zn 44: 2.20 0.61 3.11; Zn 22: 2.10 -2.90 1.46; O 86: -2.31 1.94 2.46; O 138: -0.68 0.99 -3.74", "about_this_form": ["A wider search in r²SCAN has since found a lower form at this site and charge.", "In r²SCAN this form's highest filled level lies over the conduction edge or within 0.3 eV of it, so in a larger cell the band may take its electrons.", "Its H is bonded as at charge +1, and metals nearby trap the two further electrons. Except in Ga-rich films with no In, such forms nearly always lie over their site's form at +1 in HSE06, even with the Fermi level at the conduction edge.", "The film doesn't go back once this defect is undone, so its changes include a lasting rearrangement."], "nuclei": [{"nucleus": "²H of atom 150", "is": "a hydroxyl's H", "neighbours_(and_how_many_O_each_metal_has)": "nearest O at 1.011 and 1.69 Å; its O has Zn at 2.03 Å (4 O), Zn at 2.13 Å (5 O), In at 2.19 Å (5 O)", "C_Q_MHz": {"r²SCAN": 0.171, "LAK": 0.169, "HSE06": 0.171}, "η": {"r²SCAN": 0.03, "LAK": 0.03, "HSE06": 0.03}}, {"nucleus": "¹⁷O of atom 128", "is": "a hydroxyl's O", "neighbours_(and_how_many_O_each_metal_has)": "Zn at 2.03 Å (4 O), Zn at 2.13 Å (5 O), In at 2.19 Å (5 O); H at 1.011 Å", "from_the_defect_Å": 1.01, "in_the_perfect_film": "Zn at 1.98 Å (4 O), Zn at 2.01 Å (4 O), In at 2.16 Å (5 O), In at 2.23 Å (5 O)", "moved_from_there_Å": 0.23, "in_the_perfect_film_in_r²SCAN": {"C_Q_MHz": 2.43, "η": 0.58}, "C_Q_MHz": {"r²SCAN": -3.8, "LAK": -4.09, "HSE06": -3.85}, "η": {"r²SCAN": 0.72, "LAK": 0.62, "HSE06": 0.73}}, {"nucleus": "¹¹⁵In of atom 2", "is": "a metal with a share of the trapped electrons", "neighbours": "O at 2.13, 2.14 and 2.15 Å; nearest metal Zn at 2.50 Å", "from_the_defect_Å": 3.14, "in_the_perfect_film": "O at 2.09, 2.11, 2.15, 2.23 and 2.25 Å; nearest metal Zn at 2.95 Å", "moved_from_there_Å": 1.88, "s_electrons_gained_in_r²SCAN": 0.21, "in_the_perfect_film_in_r²SCAN": {"C_Q_MHz": 246, "η": 0.97}, "C_Q_MHz": {"r²SCAN": 338, "LAK": 342, "HSE06": 358}, "η": {"r²SCAN": 0.56, "LAK": 0.64, "HSE06": 0.59}}, {"nucleus": "⁶⁷Zn of atom 44", "is": "a metal with a share of the trapped electrons", "neighbours": "O at 1.94, 1.97 and 2.01 Å; nearest metal In at 2.50 Å", "from_the_defect_Å": 3.86, "in_the_perfect_film": "O at 1.96, 2.02, 2.05 and 2.20 Å; nearest metal Zn at 2.78 Å", "moved_from_there_Å": 1.03, "s_electrons_gained_in_r²SCAN": 0.11, "in_the_perfect_film_in_r²SCAN": {"C_Q_MHz": 30.4, "η": 0.51}, "C_Q_MHz": {"r²SCAN": -12.4, "LAK": 12.5, "HSE06": 12.8}, "η": {"r²SCAN": 0.86, "LAK": 0.96, "HSE06": 0.98}}], "other_atoms_within_4_Å": {"columns": "the atom (and its neighbours), its distance from the defect in Å, C_Q in MHz in the perfect film in r²SCAN, the same here in r²SCAN, LAK and HSE06, and η here in r²SCAN", "rows": ["O 80 (Zn3, was InZn3) 1.69 -2.67 2.48 2.34 2.57 0.66", "Zn 48 (4 O) 2.50 6.4 -5.6 -5.8 -5.9 0.53", "Zn 41 (4 O) 2.59 16.0 20.0 20.3 20.5 0.60", "Zn 31 (5 O, was 4 O) 2.64 19.8 14.1 14.5 14.3 0.69", "In 11 (5 O) 2.70 350 307 -304 325 0.99", "Zn 25 (4 O) 2.71 10.6 13.8 14.0 14.2 0.47", "O 100 (InZn3) 2.84 -2.19 2.57 2.42 2.72 0.76", "O 105 (InZn3, was InZn2) 3.02 2.55 1.73 1.62 1.84 0.74", "O 118 (Zn4) 3.05 1.57 1.40 1.36 1.39 0.56", "O 107 (In2Zn2) 3.10 -2.13 2.84 2.62 2.93 0.70", "Zn 71 (5 O, was 4 O) 3.31 16.6 -18.0 -18.5 -18.7 0.42", "O 146 (InZn3) 3.37 2.46 4.03 3.96 4.28 0.28", "O 76 (InZn3) 3.51 1.66 1.81 1.73 1.81 0.76", "Zn 56 (4 O) 3.61 20.1 16.9 17.3 17.4 0.44", "O 112 (Zn4) 3.70 3.00 -1.92 -1.81 -1.98 0.60", "O 99 (Zn4) 3.74 -2.16 -2.11 -2.07 -2.14 0.26", "Zn 22 (4 O) 3.86 23.7 -8.1 -8.2 -8.2 0.22", "O 86 (InZn3) 3.89 -2.52 -2.65 -2.50 -2.81 0.03", "O 138 (Zn4) 3.93 2.40 2.96 2.78 3.05 0.93"]}, "run_times": ["r²SCAN ground state, with core levels and field gradients, in VASP, 2 runs (150 to 151 atoms): 383 to 429 s each on 16 vCPUs (AMD EPYC).", "LAK ground state, with core levels and field gradients, in VASP (151 atoms): 318 s on 16 vCPUs (AMD EPYC).", "HSE06 ground state, with core levels and field gradients, in VASP (151 atoms): 2,124 s on 16 vCPUs (AMD EPYC)."]}